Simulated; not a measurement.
{"material": "amorphous Ba₀.₆Al₀.₄O₁.₂ on GaN", "family": "amorphous insulators on GaN and silicon carbide", "design": {"channel": "GaN", "host": "Ba", "guest": "Al", "share": 0.4, "nitrogen": 0}, "what": "one cell of amorphous Ba₀.₆Al₀.₄O₁.₂", "formula": "Al18Ba27O54", "method": "Quenched from the melt with the learned potential PET-MAD, which also gave the vibrations, and relaxed with its cell in r²SCAN (our DFT code). The gap with vibrations is from one snapshot, so its difference from the gap at rest is noisy. A gap is at Γ. It passes over one filled level for every 20 anions, and up to as many empty ones that are spread over fewer than ten atoms. Our DFT code is version 0.2.0, and VASP is version 6.6.1, in our patched build r10. PET-MAD gives forces in two ways, as the gradient of its energy and by a quicker direct prediction, which needn't agree with it. This cell was quenched with the gradient, and the glasses in the method's own check against measurements with the direct forces. The optical permittivity is from r²SCAN in VASP.", "check_against_measurements": {"summary": "Barriers for holes were compared with 18 photoemission values from three groups, mostly of simple oxides on GaN. A change of insulator within one group's values was 0.63 eV off, against 1.03 eV for predicting no change, but among the metal oxides alone it was hardly better than predicting no change. Barriers for electrons failed the same check (1.6 eV off, no better than no change), and oxynitrides, the interface's own dipole and the other properties are unchecked.", "properties": {"barrier for holes": {"bar": "missed, with an error in a change of 0.63 eV, where 0.5 was allowed and predicting no change gives 1.03", "least_change_taken_as_resolved": "0.65 eV"}}, "failed": {"barrier for electrons": "an error in a change of 1.63 eV, against a bar of 0.50 and 1.60 for predicting no change"}}, "known_limit": "Against 12 measured cases on GaN and SiC, ten of this method's conduction edges were within about 0.8 eV, as often high as low. MgO's was about 3 eV too low, and that of an oxide of Al and Ti 1.5 eV too high. So a change in the barrier for electrons between insulators was no better than predicting none.", "caveats": ["By our own rule, a cell is partly crystallised if its cations' strongest Bragg peak is over half a perfect crystal's. Glassy ones have 0.15 to 0.4 of it, and some lie between.", "The hybrid's gaps of these glasses can miss those of real films by about 2 eV either way. Silica's is 9.9 eV against a measured 8.9 (Afanas'ev and Stesmans, 2000), and MgO's barriers on GaN are 2.3 eV for holes and 0.1 for electrons, against a measured 1.2 and 2.8 (Supardan and colleagues, 2019)."], "quench_ps": 13.8, "partly_crystallised": false, "density_g_cm3": 4.552, "optical_permittivity_zz": 3.09, "gap_ev": {"r2scan": 3.294, "hse06": 4.235, "dielectric_dependent_pbe0": 5.584, "dielectric_dependent_pbe0_with_vibrations": 5.293}, "cations": {"Al": {"anions_around": 4.0, "median_bond_angstrom": 1.769}, "Ba": {"anions_around": 5.593, "median_bond_angstrom": 2.704}}, "largest_force_left_ev_angstrom": 0.043, "structure_from_learned_potential": {"lattice_angstrom": [[12.344, 0.0, 0.0], [0.0, 12.344, 0.0], [0.0, 0.0, 12.344]], "sites_fractional": [["Ba", 0.2822, 0.333, 0.784], ["Ba", 0.2637, 0.2032, 0.0691], ["O", 0.9381, 0.9709, 0.1196], ["Al", 0.879, 0.3006, 0.3267], ["Al", 0.4564, 0.1354, 0.9136], ["O", 0.835, 0.3385, 0.6127], ["Ba", 0.1516, 0.0444, 0.7655], ["Al", 0.0743, 0.3627, 0.2762], ["O", 0.3657, 0.0265, 0.4906], ["O", 0.9658, 0.7572, 0.7604], ["Ba", 0.7711, 0.1453, 0.7823], ["O", 0.9232, 0.0034, 0.6097], ["Ba", 0.0887, 0.7002, 0.2971], ["Al", 0.272, 0.9278, 0.2352], ["O", 0.5083, 0.1714, 0.2059], ["O", 0.044, 0.5519, 0.6383], ["O", 0.8917, 0.7102, 0.3888], ["Ba", 0.8217, 0.8, 0.1805], ["O", 0.1951, 0.0134, 0.1513], ["O", 0.5717, 0.1121, 0.8347], ["Al", 0.0544, 0.6405, 0.7572], ["Ba", 0.4833, 0.0323, 0.661], ["Ba", 0.378, 0.6842, 0.8156], ["O", 0.3275, 0.5798, 0.1399], ["O", 0.8361, 0.8394, 0.952], ["O", 0.277, 0.406, 0.9878], ["O", 0.1599, 0.116, 0.4383], ["O", 0.4031, 0.9812, 0.2478], ["Al", 0.4937, 0.0387, 0.1525], ["O", 0.6437, 0.3449, 0.1085], ["Ba", 0.6016, 0.3885, 0.8732], ["O", 0.4618, 0.66, 0.39], ["Al", 0.8848, 0.9753, 0.9909], ["O", 0.1841, 0.9309, 0.5935], ["Al", 0.7615, 0.7492, 0.4364], ["Ba", 0.3126, 0.5091, 0.3399], ["Ba", 0.8071, 0.2389, 0.0721], ["Ba", 0.6483, 0.7317, 0.6956], ["O", 0.4261, 0.3814, 0.1757], ["Al", 0.1838, 0.5777, 0.5996], ["O", 0.3342, 0.1374, 0.8388], ["O", 0.7821, 0.8299, 0.5508], ["Ba", 0.8437, 0.6292, 0.962], ["Ba", 0.9597, 0.3788, 0.7727], ["Al", 0.3795, 0.466, 0.0667], ["Ba", 0.3433, 0.186, 0.359], ["O", 0.0163, 0.5607, 0.8662], ["O", 0.2909, 0.4798, 0.6035], ["O", 0.444, 0.0403, 0.0198], ["O", 0.6823, 0.632, 0.4774], ["O", 0.6145, 0.9645, 0.1573], ["O", 0.2075, 0.9052, 0.3635], ["O", 0.6962, 0.8295, 0.3417], ["O", 0.8432, 0.1664, 0.3518], ["O", 0.1118, 0.498, 0.2624], ["O", 0.4902, 0.5203, 0.9947], ["Ba", 0.1103, 0.8567, 0.0272], ["Al", 0.8928, 0.8666, 0.818], ["O", 0.1018, 0.2326, 0.7337], ["O", 0.2795, 0.797, 0.1773], ["Ba", 0.3475, 0.7874, 0.5325], ["O", 0.1825, 0.2745, 0.2492], ["O", 0.9785, 0.9687, 0.8773], ["O", 0.4882, 0.6053, 0.6165], ["Ba", 0.6313, 0.488, 0.2477], ["Ba", 0.0003, 0.1891, 0.5489], ["Ba", 0.0139, 0.8236, 0.5545], ["O", 0.7747, 0.9134, 0.7518], ["Ba", 0.5196, 0.7904, 0.241], ["Ba", 0.6856, 0.0347, 0.351], ["O", 0.2413, 0.7064, 0.9695], ["O", 0.8003, 0.3242, 0.8892], ["O", 0.7827, 0.0654, 0.9665], ["O", 0.6626, 0.6512, 0.1163], ["O", 0.6376, 0.6539, 0.8859], ["O", 0.69, 0.0554, 0.5767], ["O", 0.7724, 0.3882, 0.3573], ["Al", 0.2262, 0.9979, 0.476], ["Al", 0.5182, 0.2847, 0.1199], ["O", 0.1927, 0.6468, 0.4772], ["O", 0.191, 0.6701, 0.7138], ["Ba", 0.896, 0.5091, 0.4871], ["O", 0.9933, 0.7009, 0.1084], ["Al", 0.5443, 0.5946, 0.4824], ["O", 0.4679, 0.2584, 0.9881], ["Al", 0.7891, 0.9578, 0.6128], ["Al", 0.4358, 0.469, 0.6049], ["Ba", 0.1225, 0.5375, 0.0458], ["Al", 0.3308, 0.7089, 0.0777], ["O", 0.4741, 0.8376, 0.7109], ["O", 0.4642, 0.7402, 0.0307], ["O", 0.478, 0.3749, 0.6986], ["O", 0.506, 0.4523, 0.4742], ["Al", 0.5679, 0.6405, 0.0091], ["Ba", 0.6749, 0.2943, 0.5244], ["O", 0.9985, 0.3435, 0.4003], ["Ba", 0.0409, 0.09, 0.2652], ["Ba", 0.6187, 0.9231, 0.9444], ["O", 0.9569, 0.312, 0.2026]]}, "structure_after_r2scan": {"lattice_angstrom": [[11.615, -0.313, 0.087], [-0.313, 12.398, -0.081], [0.087, -0.081, 12.822]], "sites_fractional": [["Ba", 0.2848, 0.3302, 0.7974], ["Ba", 0.2418, 0.2011, 0.0649], ["O", 0.95, 0.9973, 0.1036], ["Al", 0.8555, 0.2868, 0.3366], ["Al", 0.45, 0.1313, 0.917], ["O", 0.8255, 0.341, 0.6163], ["Ba", 0.1441, 0.0482, 0.746], ["Al", 0.0575, 0.36, 0.2735], ["O", 0.4099, 0.0565, 0.4733], ["O", 0.9628, 0.7623, 0.7586], ["Ba", 0.7746, 0.1476, 0.7787], ["O", 0.9391, 0.0022, 0.6192], ["Ba", 0.0957, 0.7008, 0.2937], ["Al", 0.2891, 0.929, 0.2437], ["O", 0.5306, 0.1765, 0.1835], ["O", 0.027, 0.5592, 0.6424], ["O", 0.9082, 0.723, 0.3959], ["Ba", 0.8177, 0.8319, 0.1791], ["O", 0.2069, 0.0205, 0.1794], ["O", 0.5614, 0.1129, 0.8274], ["Al", 0.0501, 0.649, 0.7553], ["Ba", 0.4721, 0.0174, 0.6685], ["Ba", 0.3742, 0.6742, 0.8201], ["O", 0.32, 0.5819, 0.1414], ["O", 0.8373, 0.8457, 0.9505], ["O", 0.2537, 0.4022, 0.9985], ["O", 0.1728, 0.1057, 0.4389], ["O", 0.4314, 0.9827, 0.2477], ["Al", 0.5156, 0.0383, 0.1428], ["O", 0.6474, 0.3669, 0.094], ["Ba", 0.6094, 0.3951, 0.8746], ["O", 0.4663, 0.6445, 0.3795], ["Al", 0.8902, 0.9846, 0.9817], ["O", 0.2342, 0.9371, 0.591], ["Al", 0.768, 0.7524, 0.4376], ["Ba", 0.3021, 0.4984, 0.3368], ["Ba", 0.7904, 0.2236, 0.0722], ["Ba", 0.6607, 0.7161, 0.6953], ["O", 0.4178, 0.3776, 0.1693], ["Al", 0.1758, 0.5758, 0.6023], ["O", 0.3128, 0.1309, 0.859], ["O", 0.7855, 0.8285, 0.5532], ["Ba", 0.8455, 0.641, 0.9705], ["Ba", 0.9583, 0.3871, 0.7692], ["Al", 0.3664, 0.4652, 0.0706], ["Ba", 0.3538, 0.1923, 0.3323], ["O", 0.0193, 0.571, 0.8635], ["O", 0.2764, 0.4761, 0.6232], ["O", 0.4517, 0.0369, 0.019], ["O", 0.6913, 0.6262, 0.4726], ["O", 0.636, 0.959, 0.1439], ["O", 0.2426, 0.897, 0.3735], ["O", 0.6953, 0.8293, 0.3501], ["O", 0.8243, 0.1531, 0.3687], ["O", 0.0918, 0.4966, 0.2576], ["O", 0.4784, 0.5186, 0.9915], ["Ba", 0.1233, 0.8724, 0.0318], ["Al", 0.8948, 0.8697, 0.819], ["O", 0.0987, 0.24, 0.7263], ["O", 0.2863, 0.8035, 0.1738], ["Ba", 0.3568, 0.772, 0.5349], ["O", 0.1725, 0.2766, 0.2497], ["O", 0.9906, 0.9728, 0.8738], ["O", 0.4863, 0.6048, 0.6043], ["Ba", 0.6405, 0.4912, 0.2434], ["Ba", 0.0015, 0.1941, 0.5454], ["Ba", 0.0297, 0.8249, 0.5561], ["O", 0.7734, 0.9094, 0.7524], ["Ba", 0.5215, 0.7825, 0.2346], ["Ba", 0.6431, 0.0261, 0.3828], ["O", 0.234, 0.7048, 0.9743], ["O", 0.8046, 0.3197, 0.8942], ["O", 0.7814, 0.0643, 0.9508], ["O", 0.6654, 0.6524, 0.1118], ["O", 0.641, 0.6452, 0.8862], ["O", 0.6892, 0.0458, 0.589], ["O", 0.749, 0.3755, 0.3684], ["Al", 0.2631, 0.0034, 0.4725], ["Al", 0.5187, 0.2925, 0.1075], ["O", 0.1907, 0.6313, 0.4784], ["O", 0.1925, 0.6818, 0.7018], ["Ba", 0.8938, 0.5068, 0.4818], ["O", 0.9934, 0.7209, 0.1158], ["Al", 0.5441, 0.5847, 0.4752], ["O", 0.4624, 0.2587, 0.9835], ["Al", 0.7939, 0.9537, 0.6194], ["Al", 0.4274, 0.4672, 0.6059], ["Ba", 0.1031, 0.5403, 0.0478], ["Al", 0.3281, 0.7091, 0.0772], ["O", 0.4828, 0.824, 0.7239], ["O", 0.4685, 0.7403, 0.027], ["O", 0.4831, 0.3812, 0.695], ["O", 0.4894, 0.4442, 0.4758], ["Al", 0.5677, 0.6372, 0.0073], ["Ba", 0.6478, 0.2904, 0.5389], ["O", 0.9886, 0.3374, 0.3988], ["Ba", 0.0324, 0.0928, 0.2759], ["Ba", 0.6113, 0.9136, 0.9295], ["O", 0.9314, 0.2992, 0.2121]]}, "run_times": ["r²SCAN and HSE06 on the channel's crystal in our DFT code (4 atoms): 11 s on 16 vCPUs (Intel Xeon).", "melt and quench of the insulator on the channel with PET-MAD, 10 runs (287 atoms): 1,217 to 4,203 s each on 16 vCPUs (AMD EPYC).", "r²SCAN relaxation of the stack in our DFT code, 10 runs (377 atoms): 624 to 1,492 s each on 16 vCPUs (AMD EPYC, Intel Xeon).", "melt, quench and vibrations of the glass with PET-MAD, on its energy's gradient, 6 runs (99 atoms): 3,302 to 3,413 s each on 4 vCPUs (AMD EPYC).", "r²SCAN relaxation of the glass in our DFT code, 6 runs (99 atoms): 122 to 548 s each on 16 vCPUs (AMD EPYC).", "levels of the glass in our DFT code, once with HSE06 and twice with dielectric-dependent PBE0, 6 runs (99 atoms): 200 to 406 s each on 16 vCPUs (AMD EPYC)."]}